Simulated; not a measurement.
{"formula": "Ir2S3", "space_group": "Pbcn", "property": "point defect", "of": {"defect": "P on S's site", "site": ["S", "4c", 0, 0.5452, 0.25]}, "method": {"name": "r²SCAN supercell at one k-point, searched from several starting structures in PBEsol, corrected for its size, and set against HSE06's band edges", "program": "VASP 6.6.1, with our DFT code for the band edges and the permittivity, and pydefect 0.10.1 for the correction", "known_error": "Twenty-four acceptors' levels were 0.26 eV from measured ones on average, and mostly too deep; formation energies were 0.5 eV off for Schottky and Frenkel pairs, nearly all in halides, and a like calculation of neutral oxygen vacancies was 0.8 eV off."}, "notes": ["This method can miss carriers that trap themselves on low-spin Co in its oxides, so it may miss one on Ir here, and a shallow level may in truth be deep.", "Only the nearest neighbours are listed, so longer bonds may be left out."], "caution": "Some of these results are doubtful; see the notes after them.", "structure": {"cell": {"a": 8.502, "b": 6.027, "c": 6.167}, "sites": [["Ir", "8d", 0.1078, 0.2493, 0.0297], ["S", "4c", 0, 0.5452, 0.25], ["S", "8d", 0.1502, 0.1093, 0.391]], "relaxed_in": "r²SCAN", "starting_structure": "a calculated one from the Materials Project"}, "values": {"host_band_gap_eV": 1.78, "stable_charges": [0, -1], "transition_levels": [{"charges": "0/-1", "above_valence_band_eV": 0.04, "below_conduction_band_eV": 1.74, "kind": "shallow acceptor"}], "formation_energy_with_fermi_level_at_valence_band_top_eV": {"0": 1.84, "-1": 1.87}, "formation_energy_with_fermi_level_in_mid_gap_eV": 0.98, "growth_for_these_energies": {"favours_the_defect": "most", "chemical_potentials_from_elements_at_0_K_eV": {"P": -1.82, "S": -0.84}, "in_equilibrium_with": ["elemental Ir", "solid IrPS (structure by analogy)"]}}, "ground_state": {"method": "r²SCAN", "program": "our DFT code", "energy_above_hull_meV_per_atom": 0, "magnetic_order": "none"}, "notes_on_the_results": {"notes": ["Charges from +1 to −1 were calculated, in a supercell of 80 atoms whose images lie 12.1 Å apart. There, at one mean-value k-point, away from Γ, VASP relaxed seven defect structures with PBEsol, and then, with r²SCAN, the best at each charge that the defect held. A relaxation stops, often at its first step in the second functional, once it is predicted to gain under 4 meV more in the first or 8 meV in the second, and that gain is counted. One that runs out of steps may have up to 50 meV left. The size correction (after Kumagai and Oba) uses a static permittivity of 16.7 to 18.4 by axis. Of two sites it is on the one that is lowest at a charge of −1, by 0.02 eV in PBEsol. Its other charges were started only there, and on another site its levels may differ.", "Aligned by the mean electrostatic potential, HSE06's valence-band top lies 0.42 eV below r²SCAN's, and its conduction-band bottom 0.32 eV above r²SCAN's, whose gap is 1.04 eV with the supercell's settings. These values leave out spin–orbit coupling, which narrows the ground state's gap by 0.04 eV. Unless it is said below, a deep level stays put while those edges move, so its depth changes by that edge's shift.", "The level (0/−1) is shallow: no deeper state of its hole was found by a search that began in PBEsol, and a hydrogen-like model with a calculated band mass of 0.85 free-electron masses binds it by roughly 0.037 eV.", "At a charge of −1, it has 4 Ir at 2.30 to 2.39 Å, where S had 4 Ir at 2.31 to 2.42 Å.", "Another form of this crystal is 1 meV per atom lower, so this one may be unstable to a distortion that this supercell can't hold.", "The remaining notes are on the crystal's structure and ground state.", "At its size, the gap in r²SCAN is typically 20 to 40% too narrow, by our tests, and can be under half the real one."]}, "run_times": {"this_property": ["Our DFT code, r²SCAN single point (20 atoms, 36 k-points): 16 s on 4 vCPUs (AMD EPYC).", "Our DFT code, HSE06 single point with band energies (20 atoms, 64 k-points, bands at 3 k-points): 4.0 min on 16 vCPUs (AMD EPYC).", "Our DFT code, r²SCAN single point with band energies (20 atoms, 64 k-points, bands at 4 k-points): 18 s on 4 vCPUs (AMD EPYC).", "Our DFT code, r²SCAN DFPT Γ-point phonons, permittivity and Born charges with their ground state (20 atoms, 72 k-points, further k-points of its own for the field's response): 2.4 min on 16 vCPUs (AMD EPYC).", "pydefect, finite-size charge corrections, 6 runs: 2 to 3 s each on 4 vCPUs, summing to 14 s.", "Its runs, timed or not, include those on the perfect crystal, and any on an element, but not those behind its hull of competing phases."]}}